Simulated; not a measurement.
{"formula": "TlCu7S4", "space_group": "P4/n", "property": "electric field gradients and quadrupole couplings", "method": {"name": "r²SCAN", "program": "dft", "known_error": "In our tests on 74 crystals, 83 quadrupole couplings of various elements lay typically 10% from the measured ones, and within 25% four times in five, though small ones can be far off."}, "notes": ["The gradients are for atoms at rest. Vzz is the tensor's principal value of largest size. A coupling is the size of eQVzz/h, for the isotope's tabulated quadrupole moment Q (Stone, IAEA, INDC(NDS)-0833, 2021). A site's number counts its element's sites in the structure's order.", "Spin–orbit coupling is left out, which can move the gradients at and beside Tl. In our tests it moved some heavy elements' by next to nothing, and Bi's in Bi₂Se₃ by over half.", "We haven't compared a gradient at Tl1 and Tl2 with measurement, so the known error doesn't cover it.", "The remaining notes are on the crystal's structure and ground state.", "r²SCAN puts Cu's and Ag's filled d levels too high, so such a compound's gap is typically 0.6 to 1.1 eV too narrow, and can close."], "caution": "Some of these results are doubtful; see the notes after them.", "values": {"sites": {"Tl1": {"Vzz_1e21_V_per_m2": 1.27, "asymmetry": 0.0}, "Tl2": {"Vzz_1e21_V_per_m2": 0.38, "asymmetry": 0.0}, "Cu1": {"Vzz_1e21_V_per_m2": -6.6, "asymmetry": 0.31, "Vzz_axis": "towards a neighbouring S", "isotope": "63Cu", "quadrupole_coupling_size_MHz": 35.1, "highest_NQR_line_MHz": 17.8}, "Cu2": {"Vzz_1e21_V_per_m2": 4.63, "asymmetry": 0.83, "Vzz_axis": "at 79° to its shortest bond (to S)", "isotope": "63Cu", "quadrupole_coupling_size_MHz": 24.6, "highest_NQR_line_MHz": 13.6}, "Cu3": {"Vzz_1e21_V_per_m2": 6.88, "asymmetry": 0.15, "Vzz_axis": "at right angles to c", "isotope": "63Cu", "quadrupole_coupling_size_MHz": 36.6, "highest_NQR_line_MHz": 18.4}, "Cu4": {"Vzz_1e21_V_per_m2": 6.29, "asymmetry": 0.33, "Vzz_axis": "at right angles to c", "isotope": "63Cu", "quadrupole_coupling_size_MHz": 33.5, "highest_NQR_line_MHz": 17.0}, "S1": {"Vzz_1e21_V_per_m2": -4.2, "asymmetry": 0.62, "isotope": "33S", "quadrupole_coupling_size_MHz": 7.04, "highest_NQR_line_MHz": 3.74}, "S2": {"Vzz_1e21_V_per_m2": -1.73, "asymmetry": 0.9, "isotope": "33S", "quadrupole_coupling_size_MHz": 2.9, "highest_NQR_line_MHz": 1.64}}}, "structure": {"origin_choice": 2, "cell": {"a": 10.184, "c": 7.612}, "sites": [["Tl", "2c", 0.25, 0.25, 0.1017], ["Tl", "2c", 0.25, 0.25, 0.6064], ["Cu", "4d", 0, 0, 0], ["Cu", "8g", 0.0165, 0.5603, 0.6573], ["Cu", "8g", 0.1036, 0.7163, 0.3999], ["Cu", "8g", 0.1119, 0.7258, 0.8968], ["S", "8g", 0.0153, 0.8104, 0.6434], ["S", "8g", 0.0125, 0.8142, 0.1436]], "relaxed_in": "r²SCAN", "starting_structure": "a calculated one from the Materials Project"}, "ground_state": {"method": "r²SCAN", "program": "dft", "energy_above_hull_meV_per_atom": 26, "magnetic_order": "none"}, "notes_on_the_results": {"notes": ["By Löwdin's projections, Cu1's d orbitals hold 9.79 electrons, and dxy + dx²−y² − (dxz + dyz)/2 − dz² is +0.14, with z along the axis of Vzz; Cu3's d orbitals hold 9.79 electrons, and dxy + dx²−y² − (dxz + dyz)/2 − dz² is −0.03, with z along the axis of Vzz; Cu4's d orbitals hold 9.80 electrons, and dxy + dx²−y² − (dxz + dyz)/2 − dz² is −0.01, with z along the axis of Vzz. These counts move charge from anions to cations, so they compare only between sites with like neighbours, and to about 0.03 electron. A positive imbalance makes Vzz more positive, but uneven p orbitals, which aren't counted, often outweigh it.", "Where the asymmetry is near 1, Vzz's sign and axis say little."]}, "run_times": {"this_property": ["r²SCAN single point with electric field gradients (48 atoms, 54 k-points): 19 s on 16 vCPUs (AMD EPYC).", "r²SCAN single point (48 atoms, 54 k-points): 91 s on 16 vCPUs (Intel Xeon).", "Together these used 29 vCPU-minutes."]}}